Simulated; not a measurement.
{"formula": "Zr2Ti3Co4", "space_group": "P2_1/c", "property": "electric field gradients and quadrupole couplings", "method": {"name": "r²SCAN", "program": "dft", "known_error": "In our tests on 74 crystals, 83 quadrupole couplings of various elements lay typically 10% from the measured ones, and within 25% four times in five, though small ones can be far off."}, "notes": ["The gradients are for atoms at rest. Vzz is the tensor's principal value of largest size. A coupling is the size of eQVzz/h, for the isotope's tabulated quadrupole moment Q (Stone, IAEA, INDC(NDS)-0833, 2021). A site's number counts its element's sites in the structure's order.", "The remaining notes are on the crystal's structure and ground state.", "r²SCAN puts the magnetic metals Cr, Fe and Co too low in energy beside many of their compounds, so one that has been made can seem unstable, most of all where that element is among its competing phases."], "caution": "Some of these results are doubtful; see the notes after them.", "values": {"sites": {"Zr": {"Vzz_1e21_V_per_m2": 3.18, "asymmetry": 0.35, "isotope": "91Zr", "quadrupole_coupling_size_MHz": 13.5, "highest_NQR_line_MHz": 3.97}, "Ti1": {"Vzz_1e21_V_per_m2": -3.59, "asymmetry": 0.98, "isotope": "49Ti", "quadrupole_coupling_size_MHz": 21.5, "highest_NQR_line_MHz": 4.13}, "Ti2": {"Vzz_1e21_V_per_m2": -1.67, "asymmetry": 0.68, "isotope": "49Ti", "quadrupole_coupling_size_MHz": 9.96, "highest_NQR_line_MHz": 2.03}, "Co1": {"Vzz_1e21_V_per_m2": 7.22, "asymmetry": 0.42, "Vzz_axis": "at 23° to its shortest bond (to Ti)", "isotope": "59Co", "quadrupole_coupling_size_MHz": 73.3, "highest_NQR_line_MHz": 15.4}, "Co2": {"Vzz_1e21_V_per_m2": 6.43, "asymmetry": 0.32, "Vzz_axis": "at 13° to its shortest bond (to Ti)", "isotope": "59Co", "quadrupole_coupling_size_MHz": 65.3, "highest_NQR_line_MHz": 13.8}}}, "structure": {"cell": {"a": 6.02, "b": 7.083, "c": 6.773, "beta": 111.55}, "sites": [["Zr", "4e", 0.3388, 0.1943, 0.43], ["Ti", "2a", 0, 0, 0], ["Ti", "4e", 0.2229, 0.5944, 0.2062], ["Co", "4e", 0.1105, 0.6509, 0.853], ["Co", "4e", 0.3903, 0.5629, 0.6347]], "relaxed_in": "r²SCAN", "starting_structure": "a calculated one from the Alexandria database"}, "ground_state": {"method": "r²SCAN", "program": "dft", "energy_above_hull_meV_per_atom": 135, "magnetic_order": "none"}, "notes_on_the_results": {"notes": ["By Löwdin's projections, Co1's d orbitals hold 7.96 electrons, and dxy + dx²−y² − (dxz + dyz)/2 − dz² is −0.02, with z along the axis of Vzz; Co2's d orbitals hold 7.94 electrons, and dxy + dx²−y² − (dxz + dyz)/2 − dz² is 0.00, with z along the axis of Vzz. These counts move charge from anions to cations, so they compare only between sites with like neighbours, and to about 0.03 electron. A positive imbalance makes Vzz more positive, but uneven p orbitals, which aren't counted, often outweigh it.", "At Zr, Ti1 and Ti2, a coarser mesh of k-points may change the gradient by up to a quarter, or by 0.04 × 10²¹ V/m² where it is small.", "Where the asymmetry is near 1, Vzz's sign and axis say little."]}, "run_times": {"this_property": ["r²SCAN single point with electric field gradients, 2 runs (18 atoms): 39 s (336 k-points) and 55 s (700 k-points) on 16 vCPUs.", "r²SCAN single point (18 atoms, 336 k-points): 39 s on 16 vCPUs (AMD EPYC).", "Together these used 35 vCPU-minutes."]}}